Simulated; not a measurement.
{"formula": "YNi4B2", "space_group": "P4_2/mnm", "property": "optical response and colour of a metal", "method": {"name": "r²SCAN", "program": "dft", "known_error": "In our tests on 21 metals, its reflectance near 633 nm missed the measured one by 4 percentage points in the median, but by 19 to 28 in copper, TiN and AuAl₂, and in an earlier test by 38 in VN."}, "notes": ["The spectrum is that of independent particles, without local fields or spin–orbit coupling. The free electrons' damping isn't calculated, but taken as 0.1 eV. The transitions between bands are smeared by 0.1 eV, and their lifetimes, which would smooth peaks and dips, are left out.", "A reflectance is a flat surface's at normal incidence, and the colour is that of its mirror reflection in daylight. They and ε are means over polarisations. The film is free-standing and has that mean ε, and the sunlight is AM1.5G. The sphere is far smaller than the wavelength, and a value for a range is a mean over photon energy.", "The lowest plasmon is taken as the first energy at which ε₁ rises through zero with an ε₂ under 2, or under 5 if that zero is sharp. The strongest peak of energy loss can lie far higher. Over 8 eV ε₁ often grazes zero, so the plasmon can be many eV wide, and another zero could have counted. Its energy hasn't been tested against measurement."], "values": {"unscreened_plasma_energy_of_free_electrons_eV": 3.95, "least_unscreened_plasma_energy_over_polarisations_eV": 2.71, "polarisation_of_plasmon_and_onset": "along c", "lowest_plasmon_eV": 17.17, "interband_onset_eV": null, "reflectance_percent": {"450 nm": 58, "550 nm": 59, "633 nm": 63, "650 nm": 63}, "permittivity_at_633_nm": {"ε1": -7.6, "ε2": 21}, "interband_ε2": {"0.5 eV": 72, "0.75 eV": 43, "1 eV": 36, "1.25 eV": 43, "1.5 eV": 37, "2 eV": 20, "3 eV": 12, "5 eV": 7.4}, "plasmonic_quality_−ε1/ε2_at_633_nm": 0.35, "colour_CIELAB": {"L*": 81, "a*": 2, "b*": 1, "C*": 2}, "sunlight_absorbed_by_an_opaque_piece_percent": 36, "daylight_through_a_10_nm_film_percent": 23, "width_of_hyperbolic_range_eV": 0.0, "absorption_of_a_small_sphere_in_water_um2_per_um3": {"400 to 700 nm": 16, "700 to 1350 nm": 3.7}, "mean_interband_ε2_from_800_to_2500_nm": 44}, "structure": {"cell": {"a": 6.832, "c": 3.28}, "sites": [["Y", "2a", 0, 0, 0], ["Ni", "8i", 0.1678, 0.5848, 0], ["B", "4f", 0.2737, 0.2737, 0]], "relaxed_in": "r²SCAN", "starting_structure": "a calculated one from the Alexandria database"}, "ground_state": {"method": "r²SCAN", "program": "dft", "energy_above_hull_meV_per_atom": 83, "magnetic_order": "none"}, "notes_on_the_results": {"notes": ["The free electrons' plasma energy is 3.95 eV (2.7 across c and 5.7 along c). The plasmon is given for light polarised along c, where the crystal conducts best. That polarisation's ε₁ first rises through zero at 4.12 eV, but with an ε₂ of 6.2 that is too damped to count as a plasmon. The lowest zero that is sharp, or has little loss, is the plasmon at 17.17 eV.", "For light polarised along c, the ε₂ of the transitions between bands is already over 1 at 0.3 eV, the lowest energy that is looked at, so no onset is given. A clear window, in which it stays under 1 just above the plasmon, is looked for only where the plasmon lies under 5 eV.", "At 633 nm, depending on the polarisation, it reflects 61% across c and 66% along c, a contrast of 6 points by the unrounded values.", "The absorption of a small sphere of it in water has no strong, clear peak between 0.5 and 5 eV, but rises to 58 μm² per μm³ by 5 eV. The sphere's plasmon needs ε₁ near −3.5 and a small ε₂.", "From 6.99 eV to 8 eV, the highest that is looked at, ε₁ is negative for one polarisation and positive for another, and that is the widest of several such stretches. But to count as hyperbolic it has to be larger in size than ε₂ in both, and no such range is 0.05 eV wide. Within that stretch it comes nearest at 7.64 eV, where ε is 0.58 + 4.6i across c and −1.4 + 4.0i along c."]}, "run_times": {"this_property": ["r²SCAN single point with independent-particle optics (14 atoms, 400 k-points, 200-point k-mesh for the optics, 193 bands, k·p interpolation between the k-points): 1.8 min on 4 vCPUs (Intel Xeon)."]}}